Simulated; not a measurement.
{"formula": "Ba3Sb2S7", "space_group": "C2/c", "property": "spin–orbit splittings at the band edges", "method": {"name": "r²SCAN with spin–orbit coupling", "program": "dft", "known_error": "In our tests on 11 semiconductors with no atom heavier than tellurium, r²SCAN's split-off energies were typically 5% under the measured ones (in Carrier and Wei, arXiv:cond-mat/0403409), while its gaps are usually too narrow, and its spin splittings have had only one test against measurement (Sakano et al., arXiv:1205.3005)."}, "notes": ["The bands, and so the gap, were made self-consistent with spin–orbit coupling, with no atom moved.", "The crystal has an inversion, which with time reversal keeps every level twofold, so no band's spins are split.", "Coordinates of k are in the reciprocal axes of the conventional cell.", "The remaining notes are on the crystal's structure and ground state.", "The gap in r²SCAN+rVV10 is typically 20 to 30% too narrow, by our tests."], "values": {"r²SCAN_gap_without_the_coupling_eV": 2.19, "r²SCAN_gap_with_the_coupling_eV": 2.17, "valence_top_at": "near k = (0.33, 0.33, 0)", "conduction_bottom_at": "near k = (0.46, 0, 0.29)", "valence_spin_splitting_meV": 0, "valence_spin_splitting_coefficient_α_eV_Å": 0, "conduction_spin_splitting_meV": 0, "conduction_spin_splitting_coefficient_α_eV_Å": 0}, "structure": {"cell": {"a": 18.337, "b": 12.249, "c": 13.159, "beta": 110.14}, "sites": [["Ba", "8f", 0.0982, 0.0038, 0.1727], ["Ba", "8f", 0.1061, 0.4988, 0.1766], ["Ba", "8f", 0.131, 0.2551, 0.4428], ["Sb", "8f", 0.0836, 0.2769, 0.9079], ["Sb", "8f", 0.2304, 0.0283, 0.9897], ["S", "8f", 0.0523, 0.251, 0.6278], ["S", "8f", 0.0542, 0.2539, 0.1804], ["S", "8f", 0.0791, 0.4796, 0.9122], ["S", "8f", 0.0856, 0.0083, 0.9153], ["S", "8f", 0.1418, 0.2517, 0.1137], ["S", "8f", 0.2458, 0.1013, 0.6349], ["S", "8f", 0.2476, 0.1033, 0.362]], "relaxed_in": "r²SCAN+rVV10", "starting_structure": "a calculated one from the Materials Project"}, "ground_state": {"method": "r²SCAN+rVV10", "program": "dft", "energy_above_hull_meV_per_atom": 0, "magnetic_order": "none"}, "notes_on_the_results": {"notes": ["Without the coupling, neither edge is a threefold level that lies clear of the other bands, so no split-off energy is given."]}, "run_times": {"this_property": ["r²SCAN single point, 2 runs (48 atoms): 11 s (9 k-points) and 28 s (30 k-points) on 16 vCPUs (AMD EPYC).", "r²SCAN single point with band energies, 3 runs (48 atoms, 9 k-points): from 45 s (bands at 37 k-points) to 59 s (bands at 34 k-points) on 16 vCPUs (AMD EPYC), summing to 2.5 min.", "r²SCAN+SOC single point with band energies (48 atoms, 9 k-points, with a search for the band edges over many further k-points): 3.0 min on 16 vCPUs (AMD EPYC).", "Together these used 99 vCPU-minutes."]}}